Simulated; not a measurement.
{"fragment": "SiClI", "formula": "SiClI", "face": "IrSi(011)", "about": "Part of a network of reactions for the thermal atomic layer deposition of IrSi on itself. The slab was cut from the crystal at rev-vdW-DF2's lattice (a = 5.556, b = 3.295, c = 6.265 Å), and is 7.4 Å thick, with its lowest 50% of atoms held and Si outermost. In rev-vdW-DF2 it had the lowest surface energy, by only 1 to 3%, of 38 endings of 9 low-index faces that aren't polar, each in its smallest cell, at chemical potentials midway between those of the film's equilibria with its two neighbouring solids. In rev-vdW-DF2's tests of this slab with Cl, CO and an adatom, a finer k-mesh than the energies' moved an energy of adsorption by up to 0.03 eV (1.6%), and more held layers by 0.07 eV (4.1%), where the percentages are of those energies' mean size.", "method": "Plane-wave PAW DFT. rev-vdW-DF2 made the structures and vibrations, from starts that learned potentials proposed, and r²SCAN+rVV10, optB88-vdW and RPBE are single points on those structures. optB88-vdW is close kin to rev-vdW-DF2, so their agreement shows little, and RPBE has no dispersion, so it binds large fragments too weakly. A star marks what is adsorbed. Each fragment is alone in its cell on a clean face, where a film that grows is crowded and rough. Energies are electronic, with no zero-point energy unless they say so. The slab is Ir48Si48, with its lowest 48 atoms held, in a cell of 1.57 nm² by 22.5 Å, with a dipole correction. Its k-mesh is 2×2 shifted for structures and 2×2 shifted for energies, which are extrapolated from a Gaussian smearing of 0.2 eV. Each energy had a search for lower electronic states. rev-vdW-DF2's also tested for a magnet, and the other methods have spin only where it found one. Free molecules and solids were relaxed in rev-vdW-DF2 too, in cells and meshes of their own, and each method has one cutoff for them and the slab. Atoms count as bonded within 1.22 times the sum of their covalent radii plus 0.1 Å, and hollows of different stacking aren't told apart. Wavenumbers are with the slab held still, so by the reduced mass the stretch of a bond to one of its atoms is too low, by up to about half where that atom is much the lighter.", "search": "The learned potential PET-MAD relaxed 112 starts, which were made by docking it at random sites. It then tried 64 changes to the lowest. Another learned potential relaxed 144 more starts. DFT relaxed 5 of the proposed structures.", "known_errors": ["Against 9 binding energies of H, O and small molecules on Ru, Rh and Ir, derived from measurements, the mean absolute error was 0.33 eV (29% of the mean size) in rev-vdW-DF2, 0.49 (43%) in r²SCAN+rVV10, 0.33 (29%) in optB88-vdW and 0.29 (25%) in RPBE. In rev-vdW-DF2, all of them were too strong. RPBE's error is mostly that of NH₃ and two alkanes, which it binds too weakly or not at all. In rev-vdW-DF2, 7 differences between them of over 0.2 eV (0.61 on average) were 25% off, and 100% had the right sign. So rev-vdW-DF2 missed our pass mark (0.2 eV and 25%, with differences under 50% off and 85% right in sign). Trends between faces are barely tested. No measured case had a halogen, a precursor or a large ligand, or was on Mo or a compound.", "A random 75 early fragments were searched again, about three times as hard and from another seed. In rev-vdW-DF2 that found a state over 0.1 eV lower (3% of a mean formation energy) in 6 of them, by at most 0.8 eV. The larger ones among them had had about 50 to 65 starts on PET-MAD, where later ones have 112."], "first_starts_that_became_something_else_on_PET-MAD": {"SiCl* + I*": 12, "Cl* + I* + Si*": 9, "SiI* + Cl*": 5}, "formation_energy_eV": {"reaction": "HCl(g) + SiH4(g) + HI(g) → SiClI* + 3 H2(g)", "rev-vdW-DF2": -3.4, "r²SCAN+rVV10": -3.63, "optB88-vdW": -3.36, "RPBE": -2.43, "range": "1.20 eV, 37% of their mean size (0.27 eV without RPBE)", "signs": "agree"}, "in_rev-vdW-DF2": {"bonded": "Si to 2 Ir; I to 1 Si", "bonds_to_the_slab_Å": {"Si2–Ir(s)": [2.32, 2.33], "I3–Si(s)": [2.77]}, "own_bonds_Å": {"Cl1–Si2": 2.08, "Si2–I3": 2.66}, "bader_charge_e": 0.55, "bader_charges_e": {"Cl1": -0.74, "Si2": 1.62, "I3": -0.34}, "work_function_eV": {"clean": 4.95, "with_it": 4.87}, "d_band_centre_of_the_bonded_atoms_when_clean_eV": -2.11, "largest_move_of_a_slab_atom_Å": 0.27, "wavenumbers_cm-1": "32 43 65 92 112 172 279 329 534", "poses_and_their_eV_above_it_on_the_structures_mesh": [["Si to 2 Ir; I to 1 Si", 0.0], ["Si to 2 Ir", 0.16], ["Cl to 1 Si; Si to 2 Ir", 0.17]], "structure_Å": "Cl1 0.00 0.00 2.78; Si2 -0.90 -1.17 1.31; I3 -2.97 -2.08 2.69; Ir(s) -1.73 -0.36 -0.70; Ir(s) 0.30 -2.30 -0.34; Si(s) -3.72 -1.55 0.08"}, "run_times": ["a search for a fragment's poses with the learned potential PET-MAD (99 atoms): 425 s on 16 vCPUs (AMD EPYC).", "relaxations with a learned potential, and not DFT (99 atoms): 15 s on one shared H100.", "rev-vdW-DF2 relaxation of a slab, 6 runs (96 to 99 atoms): 55 to 458 s each on 16 vCPUs (AMD EPYC, Intel Xeon).", "rev-vdW-DF2 single point on a slab, with a search for lower electronic states, 3 runs (96 to 99 atoms): 24 to 241 s each on 16 vCPUs (AMD EPYC).", "r²SCAN+rVV10 single point on a slab, with a search for lower electronic states, 2 runs (96 to 99 atoms): 126 to 398 s each on 16 vCPUs (AMD EPYC, Intel Xeon).", "optB88-vdW single point on a slab, with a search for lower electronic states, 2 runs (96 to 99 atoms): 24 to 39 s each on 16 vCPUs (AMD EPYC).", "RPBE single point on a slab, with a search for lower electronic states, 2 runs (96 to 99 atoms): 22 to 27 s each on 16 vCPUs (AMD EPYC).", "rev-vdW-DF2 force constants of an adsorbate by finite differences in the DFT code (99 atoms): 462 s on 16 vCPUs (Intel Xeon)."]}